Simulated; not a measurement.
{"formula": "YPa2S3", "space_group": "I4/mmm", "property": "magnetic ground state among collinear orders", "method": {"name": "r²SCAN", "program": "dft", "known_error": "On compounds of Ce, Yb and the actinides in our tests, it told rightly whether a magnet has a net moment or is an antiferromagnet in 29 of 41, and gave moments to 30 of 43 that have no magnetic order. Its competing phases and elements may have used any of our builds. Put on one zero, their energies agreed within 0.13 meV per atom in nine of ten, but about one magnetic run in fifty ended in another state."}, "notes": ["The moments are spins alone, and a site's is that within a sphere whose radius is about 0.4 of its atom's shortest bond.", "The values with spin–orbit coupling rest on a further run, with no atom moved and the spins started along c. All the others leave it out.", "The polarisation is averaged over about 0.1 eV.", "Few compounds of Pa have been made, so a missing competing phase is likelier than usual.", "DFT can miss strong correlation in the 5f bands of protactinium, so the real states at the Fermi level may be quite different."], "caution": "Some of these results are doubtful; see the notes after them.", "values": {"magnetic_order": "ferromagnetic", "kind_of_order_is_decided_in_this_method": false, "net_moment_μB_per_formula_unit": 0.59, "magnetisation_T": 0.054, "site_moments_μB": {"Pa": 0.18}, "spin_polarisation_at_fermi_level_percent": 34, "with_spin_orbit": {"net_spin_moment_μB_per_formula_unit": 0.0}, "without_it_on_the_same_k_points": {"net_spin_moment_μB_per_formula_unit": 0.33}, "list_of_orders": [{"order": "parallel spins", "energy_meV_per_magnetic_atom": -4.1}, {"order": "no moments", "energy_meV_per_magnetic_atom": 0}]}, "structure": {"cell": {"a": 3.892, "c": 16.553}, "sites": [["Y", "2a", 0, 0, 0], ["Pa", "4e", 0, 0, 0.3307], ["S", "2b", 0, 0, 0.5], ["S", "4e", 0, 0, 0.1637]], "relaxed_in": "r²SCAN", "starting_structure": "a calculated one from the Alexandria database"}, "ground_state": {"method": "r²SCAN", "program": "dft", "energy_above_hull_meV_per_atom": 0}, "notes_on_the_results": {"notes": ["By their coarse meshes of k-points, the list's energies can be several meV off.", "The magnetic order is undecided, since the lowest states are too close to rank with confidence. One of them has no moments, and the values are for another. The pairs that S bridges at over 140° are Pa–S–Pa at 5.50 Å (176°) and 5.61 Å (180°). DFT often gives a metal weak moments that the real one lacks, so this one's may not be real.", "This is the lowest state found from 11 collinear starts. The list's distances and energies, per Pa, are from rougher runs with fewer k-points, on the structure relaxed from parallel spins. With the two compared states relaxed and with the full k-points, the best other state lies 0.7 meV per Pa higher.", "Its states at the Fermi level have no value with spin–orbit coupling, since the ground state and the further runs with it and without it don't all have the same net moment, which may or may not be the coupling's doing.", "The moments vanish in a run with spin–orbit coupling, so the magnetic order that is given may exist only without it."]}}